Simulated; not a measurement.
{"formula": "Rb6BrCl2F3", "space_group": "C2/m", "property": "relaxed structure and formation energy", "method": {"name": "r²SCAN+rVV10", "program": "dft"}, "notes": ["A learned potential took the relaxation's first steps, and DFT finished it. No distortion of lower symmetry was looked for, except any that an order of spins or orbitals brings, so the crystal may be unstable against one.", "The hull is built from a list of measured and predicted phases of these elements, in the same method. Most of those were relaxed by a learned potential and then loosely by DFT, which in a few left the potential's cell as it was.", "A label such as Rb1 counts that element's sites, in the structure's order.", "The formation energy is relative to bcc Rb, solid Br₂, Cl₂ molecules and F₂ molecules.", "Our list of phases has no other structure of this formula, so none was compared.", "The gap of a halide in r²SCAN+rVV10 is typically 25 to 35% too narrow, by our tests."], "values": {"formation_energy_eV_per_atom": -2.506, "energy_above_hull_meV_per_atom": 44, "cohesive_energy_eV_per_atom": 3.48, "band_gap_eV": 4.93, "gap_is_direct": true, "least_direct_gap_eV": 4.93, "density_g_per_cm3": 3.52, "volume_Å3_per_atom": 28.31, "magnetic_order": "none", "dimensions_of_bonding": 3, "is_polar": false, "nearest_neighbours_Å": {"Rb–F": 2.83, "Rb–Cl": 3.22, "Rb–Br": 3.28}, "neighbours": {"Rb1": "3 F (2 at 2.88 and 1 at 2.90 Å) and 3 Cl at 3.22 Å [RbF₃Cl₃ octahedron, angles 83 to 96°]", "Rb2": "3 F (1 at 2.83 and 2 at 2.91 Å), 2 Cl at 3.23 Å and 1 Br at 3.28 Å [RbF₃Cl₂Br octahedron, angles 82 to 97°]", "Rb3": "3 F (2 at 2.83 and 1 at 2.88 Å), 1 Cl at 3.25 Å and 2 Br at 3.29 Å [RbF₃ClBr₂ octahedron, angles 81 to 98°]", "Br": "6 Rb (2 at 3.28 and 4 at 3.29 Å)", "Cl": "6 Rb (3 at 3.22, 2 at 3.23 and 1 at 3.25 Å)", "F1": "6 Rb (4 at 2.83 and 2 at 2.90 Å)", "F2": "6 Rb (1 at 2.83, 3 at 2.88 and 2 at 2.91 Å)"}, "shortest_distances_of_other_pairs_Å": {"Rb–Rb": 3.7}, "lowest_mixture_of_other_formulas": [{"formula": "RbF", "space_group": "Fm-3m", "share_of_atoms": 0.5, "formation_energy_eV_per_atom": -2.916, "structure_is_from": "the Materials Project"}, {"formula": "RbCl", "space_group": "Pm-3m", "share_of_atoms": 0.333, "formation_energy_eV_per_atom": -2.282, "structure_is_from": "the Materials Project"}, {"formula": "RbBr", "space_group": "Pm-3m", "share_of_atoms": 0.167, "formation_energy_eV_per_atom": -1.985, "structure_is_from": "the Materials Project"}], "energy_above_that_mixture_meV_per_atom": 44}, "structure": {"cell": {"a": 18.872, "b": 4.282, "c": 8.679, "beta": 104.36}, "sites": [["Rb", "4i", 0.1583, 0, 0.6056], ["Rb", "4i", 0.1789, 0, 0.063], ["Rb", "4i", 0.4902, 0, 0.2824], ["Br", "2a", 0, 0, 0], ["Cl", "4i", 0.3335, 0, 0.6661], ["F", "2c", 0, 0, 0.5], ["F", "4i", 0.3332, 0, 0.1686]], "relaxed_in": "r²SCAN+rVV10", "before_relaxation": {"source": "a calculated one from the Alexandria database", "space_group": "C2/m", "cell": {"a": 19.427, "b": 4.368, "c": 8.959, "beta": 104.47}, "sites": [["Rb", "4i", 0.1611, 0, 0.6019], ["Rb", "4i", 0.1777, 0, 0.0672], ["Rb", "4i", 0.4916, 0, 0.2811], ["Br", "2a", 0, 0, 0], ["Cl", "4i", 0.3342, 0, 0.6669], ["F", "2c", 0, 0, 0.5], ["F", "4i", 0.3325, 0, 0.1694]]}}, "notes_on_the_results": {"notes": ["The RbCl in the mixture lies 5 meV per atom below its usual form, which is in space group Fm-3m (COD 9009736).", "The RbBr in the mixture lies 3 meV per atom below its usual form, which is in space group Fm-3m (COD 9009737).", "No moments survive from a start with parallel spins.", "The band gap is direct, at Γ."], "on_the_method": {"known_error": "On compounds with a large volume per atom in our tests, it missed measured formation enthalpies by 0.06 eV per atom and volumes by 1.7% on average. Its competing phases and elements may have used any of our builds. Put on one zero, their energies agreed within 0.13 meV per atom in nine of ten, but about one magnetic run in fifty ended in another state."}}, "run_times": {"relaxation_and_ground_state": ["The learned potential PET-MAD, first guess at the structure, which DFT may not use (12 atoms): 7 s on 4 vCPUs (AMD EPYC).", "r²SCAN+rVV10 single point (12 atoms, 36 k-points, spin-polarised): 17 s on 4 vCPUs (Intel Xeon).", "r²SCAN+rVV10 single point (12 atoms, 135 k-points): 10 s on 16 vCPUs (Intel Xeon).", "r²SCAN+rVV10 relaxation (12 atoms, 36 k-points, 5 steps): 10 s on 16 vCPUs (Intel Xeon).", "r²SCAN+rVV10 single point with band energies (12 atoms, 36 k-points, bands at 64 k-points): 9 s on 16 vCPUs (Intel Xeon).", "r²SCAN+rVV10 single point with band energies (12 atoms, 36 k-points, bands at 6 k-points): 10 s on 4 vCPUs (Intel Xeon).", "Together these used 10 vCPU-minutes."]}}